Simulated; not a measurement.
{"formula": "BaMg2Sb2", "space_group": "P-3m1", "property": "point defect", "of": {"defect": "Mg on Ba's site"}, "method": {"name": "r²SCAN+rVV10 supercell at one k-point, searched from several starting structures in PBEsol, corrected for its size, and set against HSE06's band edges", "program": "VASP 6.6.1, with our DFT code for the band edges and the permittivity, and pydefect 0.10.1 for the correction"}, "notes": ["Charges from +2 to −2 were calculated, in a supercell of 50 atoms whose images lie 11.6 Å apart. There, at one mean-value k-point, away from Γ, VASP relaxed 16 defect structures with PBEsol, and then, with r²SCAN+rVV10, the best at each charge that the defect held. A relaxation stops, often at its first step in the second functional, once it is predicted to gain under 4 meV more in the first or 8 meV in the second, and that gain is counted. One that runs out of steps may have up to 50 meV left. The size correction (after Kumagai and Oba) uses a static permittivity of 13.7 to 15.5 by axis.", "An electron that might trap itself beside it wasn't sought. Only the nearest neighbours are listed, so longer bonds may be left out.", "The remaining notes are on the crystal's structure and ground state.", "Without spin–orbit coupling, a narrow gap in r²SCAN+rVV10 of a compound of Sb, Te, Hg or Tl can be too wide as well as too narrow.", "With spin–orbit coupling a gap in r²SCAN+rVV10 is usually too narrow, so it needn't be nearer the real one than the gap without."], "caution": "The crystal's structure or ground state is in some doubt; see the notes after the results.", "values": {"host_band_gap_eV": 1.36, "stable_charges": [0], "transition_levels": [], "formation_energy_with_fermi_level_at_valence_band_top_eV": {"+2": 1.3, "0": 0.64}, "formation_energy_with_fermi_level_in_mid_gap_eV": 0.64, "growth_for_these_energies": {"favours_the_defect": "most", "chemical_potentials_from_elements_at_0_K_eV": {"Mg": 0.0, "Ba": -2.33}, "in_equilibrium_with": ["solid Mg₃Sb₂ from the Materials Project"]}, "opposite_growth": {"chemical_potentials_from_elements_at_0_K_eV": {"Mg": 0.0, "Ba": -1.03}, "in_equilibrium_with": ["solid Ba₂MgSb₂ (structure by analogy)"], "adds_to_formation_energy_eV": 1.3}}, "structure": {"cell": {"a": 4.773, "c": 8.145}, "sites": [["Ba", "1a", 0, 0, 0], ["Mg", "2d", "1/3", "2/3", 0.3764], ["Sb", "2d", "1/3", "2/3", 0.7316]], "relaxed_in": "r²SCAN+rVV10", "starting_structure": "a measured one from the Crystallography Open Database"}, "ground_state": {"method": "r²SCAN+rVV10", "program": "our DFT code", "energy_above_hull_meV_per_atom": 0, "magnetic_order": "none"}, "notes_on_the_results": {"notes": ["Aligned by the mean electrostatic potential, HSE06's valence-band top lies 0.17 eV below r²SCAN+rVV10's, and its conduction-band bottom 0.09 eV above r²SCAN+rVV10's, whose gap is 1.10 eV with the supercell's settings. These values leave out spin–orbit coupling, which narrows the ground state's gap by 0.21 eV. Unless it is said below, a deep level stays put while those edges move, so its depth changes by that edge's shift.", "The defect is neutral at every Fermi level, with no level in the gap. No positive state was found to be stable in the gap (though the crossing (+2/0) lies only 0.33 eV inside the valence band).", "At a charge of 0, it has 6 Sb at 3.35 to 3.41 Å and 6 Mg at 4.10 to 4.15 Å, where Ba had 6 Sb at 3.52 Å and 6 Mg at 4.12 Å.", "At a charge of +2 it or the atoms near it can rearrange, but the best such structure that was found misses being stable by 0.66 eV where it comes nearest: it has 5 Sb at 2.99 to 3.24 Å and 3 Mg at 3.61 to 3.66 Å, where Ba had 6 Sb at 3.52 Å and 6 Mg at 4.12 Å (of which 3 Mg are now 4.72 to 4.91 Å away and 1 Sb is now 4.22 Å away), and lies 0.7 Å off the site, and 2 Sb atoms have moved 0.9 to 1.0 Å towards the defect's site, and two Sb have formed a bond of 3.07 Å.", "The remaining notes are on the crystal's structure and ground state.", "Learned potentials relaxed some other structures of this formula and put them higher, and DFT didn't calculate them, so one may still be lower."], "on_the_method": {"known_error": "This sort of defect wasn't checked systematically, but donors' levels deeper than 0.1 eV were 0.4 eV from measured ones on average, and anion vacancies' 0.6 eV; formation energies were 0.5 eV off for Schottky and Frenkel pairs, nearly all in halides, and a like calculation of neutral oxygen vacancies was 0.8 eV off."}}, "run_times": {"this_property": ["Our DFT code, r²SCAN single point, 2 runs (5 atoms): 6 s (75 k-points) and 9 s (288 k-points) on 4 vCPUs.", "Our DFT code, r²SCAN single point with band energies, 3 runs (5 atoms, 75 k-points): from 7 s (bands at 18 k-points) to 12 s (bands at 68 k-points) on 4 vCPUs (AMD EPYC), summing to 30 s.", "Our DFT code, HSE06 single point with band energies (5 atoms, 144 k-points, bands at 2 k-points): 50 s on 16 vCPUs (AMD EPYC).", "Our DFT code, r²SCAN single point with band energies (5 atoms, 144 k-points, bands at 4 k-points): 7 s on 4 vCPUs (AMD EPYC).", "Our DFT code, r²SCAN DFPT Γ-point phonons, permittivity and Born charges with their ground state (5 atoms, 144 k-points, 405-point k-mesh for the density and further k-points of its own for the field's response): 33 s on 16 vCPUs (AMD EPYC).", "pydefect, finite-size charge corrections, 14 runs: 2 to 3 s each on 4 vCPUs, summing to 30 s.", "Its runs, timed or not, include those on the perfect crystal, and any on an element, but not those behind its hull of competing phases."]}}